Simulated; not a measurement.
{"formula": "HgBr2", "space_group": "P-3m1", "property": "orbital make-up of the electronic states", "method": {"name": "r²SCAN+rVV10, with Löwdin's projections of the states", "program": "our DFT code", "known_error": "In our tests on 61 crystals, our DFT code and VASP agreed within 0.05 eV on a centre and 1 point on a share nine times in ten, but another choice of orbitals often changes a share by 10 to 60% of itself, and typically moves a centre by 0.1 eV, or by 0.3 for an early metal's d and 0.7 for a metal's p."}, "notes": ["Our DFT code projects the states on free atoms' orbitals, made orthogonal by Löwdin's method, and our own script averages over energy, so counts and shares are approximate.", "A shell's centre is the mean energy of the middle 80% of its filled states, over all its element's atoms, and its marks are the means around their 10% and 90% points. Its count includes its share of the bonds, so a formally empty shell has one too.", "Energies are from the valence-band top, and states are counted down to −17 eV. A shell may have gaps between its marks, so its centre is a mean and needn't be a level. Weight in a distant band can pull a mark far out, and the centre too.", "The shares of the highest filled and the lowest empty state are means over any states that are degenerate with them. Those within 0.3 eV can differ, since a flatter band nearby can outweigh that state.", "These states are calculated without spin–orbit coupling, which would split Br 4p and Hg 5d.", "The remaining notes are on the crystal's structure and ground state.", "The gap of a halide in r²SCAN+rVV10 is typically 25 to 35% too narrow, by our tests.", "With spin–orbit coupling a gap in r²SCAN+rVV10 is usually too narrow, so it needn't be nearer the real one than the gap without."], "caution": "Some of these results are doubtful; see the notes after them.", "structure": {"cell": {"a": 4.036, "c": 6.243}, "sites": [["Hg", "1a", 0, 0, 0], ["Br", "2d", "1/3", "2/3", 0.2551]], "relaxed_in": "r²SCAN+rVV10", "starting_structure": "a calculated one from the Materials Project"}, "values": {"filled_shells": {"Hg 5d": {"electrons_per_atom": 10.0, "centre_eV": -5.56, "lower_mark_eV": -5.9, "upper_mark_eV": -4.3}, "Br 4p": {"electrons_per_atom": 5.5, "centre_eV": -1.65, "lower_mark_eV": -4.4, "upper_mark_eV": -0.2}}, "shares_within_0.3_eV_of_the_valence_band_top_percent": {"Br 4p": 90, "Hg 5d": 9, "the rest": 1}, "shares_within_0.3_eV_of_the_conduction_band_bottom_percent": {"Br 4p": 34, "the rest": 66}, "shares_of_the_highest_filled_state_percent": {"Br 4p": 90, "Hg 5d": 10}, "shares_of_the_lowest_empty_state_percent": {"Br 4p": 31, "the rest": 69}}, "ground_state": {"method": "r²SCAN+rVV10", "program": "our DFT code", "energy_above_hull_meV_per_atom": 19, "magnetic_order": "none"}, "notes_on_the_results": {"notes": ["The rest of the states lies in shells that aren't named, such as most elements' outer s, or in no orbital, as between the atoms. At the conduction-band bottom it is so large that the named shells are a poor description. Most metals' empty p shells aren't projected on, so their neighbours' counts and shares take in part of that weight.", "The remaining notes are on the crystal's structure and ground state.", "The crystal's relaxation began in space group P3 with 9 atoms in the primitive cell, and ended within 0.03 Å of the higher symmetry of space group P-3m1.", "The crystal lies 19 meV per atom above another structure of this formula, a measured one (COD 1536375) in space group Cmc2_1."]}, "run_times": {"this_property": ["Our DFT code, r²SCAN+rVV10 single point with density of states (3 atoms, 196 k-points, 2,304-point k-mesh for the density of states): 12 s on 4 vCPUs (AMD EPYC)."]}}